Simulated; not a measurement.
{"formula": "CaLa7Mn8O24", "space_group": "Pm", "property": "electric field gradients and quadrupole couplings", "method": {"name": "r²SCAN+U (U = 1.7 eV on Mn)", "program": "dft", "known_error": "In our tests on 74 crystals, none a known magnet or with a U, 83 quadrupole couplings lay typically 10% from the measured ones, but small ones can be far off, and in four salts with nearly degenerate d orbitals Fe's Mössbauer splittings were mostly 1.6 to 3 times too large."}, "notes": ["The gradients are those of the magnetic state, whose order, uneven filling of the orbitals or slight distortion can give a site a gradient or an asymmetry that the structure's symmetry forbids.", "The remaining notes are on the crystal's structure and ground state.", "r²SCAN+U can choose the wrong magnetic order, or give one to a crystal that really has none."], "caution": "Some of these results are doubtful; see the notes after them.", "structure": {"cell": {"a": 7.8, "b": 7.803, "c": 7.823, "beta": 89.96}, "sites": [["Ca", "1a", -0.0044, 0, 0.0013], ["La", "1a", -0.003, 0, 0.5142], ["La", "1a", 0.4913, 0, 0.51], ["La", "1a", 0.5005, 0, 0.0139], ["La", "1b", 0.4667, 0.5, 0.0324], ["La", "1b", 0.4733, 0.5, 0.5376], ["La", "1b", 0.9687, 0.5, 0.5361], ["La", "1b", 0.9731, 0.5, 0.0407], ["Mn", "2c", 0.2305, 0.2476, 0.2717], ["Mn", "2c", 0.2319, 0.2482, 0.7754], ["Mn", "2c", 0.7339, 0.2484, 0.2727], ["Mn", "2c", 0.7353, 0.2484, 0.7763], ["O", "1a", 0.1883, 0, 0.2425], ["O", "1a", 0.2619, 0, 0.8114], ["O", "1a", 0.6954, 0, 0.7418], ["O", "1a", 0.7561, 0, 0.3209], ["O", "1b", 0.2078, 0.5, 0.7361], ["O", "1b", 0.2716, 0.5, 0.303], ["O", "1b", 0.7031, 0.5, 0.2333], ["O", "1b", 0.7692, 0.5, 0.8062], ["O", "2c", 0.2087, 0.2896, 0.0259], ["O", "2c", 0.2586, 0.2137, 0.5212], ["O", "2c", 0.4832, 0.2831, 0.8008], ["O", "2c", 0.4831, 0.2134, 0.247], ["O", "2c", 0.706, 0.2882, 0.5244], ["O", "2c", 0.7625, 0.2097, 0.0248], ["O", "2c", 0.9815, 0.2894, 0.3032], ["O", "2c", 0.9837, 0.2178, 0.7441]], "relaxed_in": "r²SCAN+U (U = 1.7 eV on Mn)", "starting_structure": "a guess, made by putting other elements into another crystal's structure, and relaxing or resizing it with learned potentials"}, "values": {"sites": null}, "ground_state": {"method": "r²SCAN+U", "program": "dft", "energy_above_hull_meV_per_atom": 0, "magnetic_order": "ferromagnetic", "kind_of_order_is_decided_in_this_method": false}, "notes_on_the_results": {"notes": ["The gradients are for atoms at rest. Vzz is the tensor's principal value of largest size, in 10²¹ V/m², and η its asymmetry. C_Q is the size of eQVzz/h, for ⁵⁵Mn, which has spin 5/2 and Q = +330 mb (Stone, IAEA, INDC(NDS)-0833, 2021). A site's number counts its element's sites in the structure's order. None is given as a value, since a gradient at Mn didn't settle.", "The gradient at Mn1 didn't settle, since its Vzz of about −0.25 changes by 0.13 on a coarser mesh of k-points.", "The gradient at Mn2 didn't settle, since its Vzz of about −0.28 changes by 0.36 on a coarser mesh of k-points.", "The gradient at Mn3 didn't settle, since its Vzz of about −0.26 changes by 0.11 on a coarser mesh of k-points.", "The gradient at Mn4 didn't settle, since its Vzz of about −0.33 changes by 0.46 on a coarser mesh of k-points.", "Vzz at other sites: Ca −1.95, La1 −9.24, La2 −11.7, La3 −8.96, La4 −8.40, La5 −11.4, La6 −9.84, La7 −10.6, O1 +7.85, O2 +7.32, O3 +6.94, O4 +7.23, O5 +6.65, O6 +6.70, O7 +6.92, O8 +6.91, O9 +7.13, O10 +6.78, O11 +6.66, O12 +6.96, O13 +6.64, O14 +7.67, O15 +7.00, O16 +7.29.", "At another element's site that isn't called unsure, a coarser mesh of k-points may change the gradient by up to a quarter, or by 0.04 × 10²¹ V/m² where it is small.", "The remaining notes are on the crystal's structure and ground state.", "The electrons with a U may settle in several states, and this is the lowest that a search found in this cell.", "The crystal comes out as a metal with its U, which suits insulators: a U favours moments, and an order of charges or orbitals that would open a gap can be missed."]}, "run_times": {"this_property": ["r²SCAN+U single point with electric field gradients, 2 runs (40 atoms, spin-polarised): 3.5 min (108 k-points) and 5.8 min (224 k-points) on 16 vCPUs (AMD EPYC)."]}}